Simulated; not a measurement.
{"formula": "La5Ru19P12", "space_group": "P-62m", "property": "orbital make-up of the electronic states", "method": {"name": "r²SCAN, with Löwdin's projections of the states", "program": "our DFT code", "known_error": "In our tests on 61 crystals, our DFT code and VASP agreed within 0.05 eV on a centre and 1 point on a share nine times in ten, but another choice of orbitals often changes a share by 10 to 60% of itself, and typically moves a centre by 0.1 eV, or by 0.3 for an early metal's d and 0.7 for a metal's p."}, "notes": ["Our DFT code projects the states on free atoms' orbitals, made orthogonal by Löwdin's method, and our own script averages over energy, so counts and shares are approximate.", "A shell's centre is the mean energy of the middle 80% of its filled states, over all its element's atoms, and its marks are the means around their 10% and 90% points. Its count includes its share of the bonds, so a formally empty shell has one too.", "Energies are from the Fermi level, and states are counted down to −12 eV, or −17 for La 5d and P 3p. A shell may have gaps between its marks, so its centre is a mean and needn't be a level. Weight in a distant band can pull a mark far out, and the centre too.", "Densities of states are of both spins, and are converged to about 5%, except beside narrow peaks and in dips. Those at the Fermi level are averaged over about 0.1 eV, so beside a steep edge they take in its tail.", "The rest of the states lies in shells that aren't named, such as most elements' outer s, or in no orbital, as between the atoms. Most metals' empty p shells aren't projected on, so their neighbours' counts and shares take in part of that weight.", "The d shell of La is wide enough to take in part of the neighbours' states, so its weight in the filled states and at the Fermi level can be too high.", "The f shell of La is empty in the free atom, so its count is mixed in from other states, and its weight in the filled states and at the Fermi level depends much on the projection."], "values": {"filled_shells": {"La 5d": {"electrons_per_atom": 2.2, "centre_eV": -2.87, "lower_mark_eV": null, "upper_mark_eV": -0.5}, "La 4f": {"electrons_per_atom": 0.2, "centre_eV": -1.84, "lower_mark_eV": -5.4, "upper_mark_eV": -0.3}, "Ru 4d": {"electrons_per_atom": 7.4, "centre_eV": -2.51, "lower_mark_eV": -5.6, "upper_mark_eV": -0.6}, "P 3p": {"electrons_per_atom": 3.3, "centre_eV": -4.88, "lower_mark_eV": -6.4, "upper_mark_eV": -1.9}}, "states_at_the_fermi_level_per_eV_per_atom": 0.48, "mean_states_per_eV_per_atom_in_ranges_from_the_fermi_level": {"−1.5 to 0 eV": 1.09, "−0.3 to 0 eV": 0.78, "0 to 0.3 eV": 0.4, "0 to 1.5 eV": 0.4}, "shares_at_the_fermi_level_percent": {"Ru 4d": 69, "La 5d": 11, "P 3p": 10, "La 4f": 2, "the rest": 8}, "states_at_the_fermi_level_per_eV_per_atom_of_its_element": {"La 5d": 0.39, "La 4f": 0.063, "Ru 4d": 0.63, "P 3p": 0.14}}, "structure": {"cell": {"a": 12.625, "c": 4.026}, "sites": [["La", "2c", "1/3", "2/3", 0], ["La", "3g", 0.1832, 0, 0.5], ["Ru", "1a", 0, 0, 0], ["Ru", "3f", 0.5554, 0, 0], ["Ru", "3g", 0.7138, 0, 0.5], ["Ru", "6j", 0.1848, 0.8057, 0], ["Ru", "6k", 0.1237, 0.4919, 0.5], ["P", "3f", 0.3774, 0, 0], ["P", "3f", 0.81, 0, 0], ["P", "6k", 0.1708, 0.6965, 0.5]], "relaxed_in": "r²SCAN", "starting_structure": "a calculated one from the Materials Project"}, "ground_state": {"method": "r²SCAN", "program": "our DFT code", "energy_above_hull_meV_per_atom": 4, "magnetic_order": "none"}, "notes_on_the_results": {"notes": ["Part of La 5d lies far down, among the s bands, which pull its lower mark down to −8.8 eV, so that isn't given as a value.", "Within 1.5 eV of the Fermi level the density of states, per eV and atom and averaged over about 0.1 eV, is highest (1.38) at −1.30 eV. It stays above half of that from −2.28 to −0.08 eV, which reaches beyond those 1.5 eV. Within 1.5 eV of the Fermi level it is lowest (0.18) at +0.95 eV."]}, "run_times": {"this_property": ["Our DFT code, r²SCAN single point with density of states (36 atoms, 144 k-points, 576-point k-mesh for the density of states): 3.0 min on 16 vCPUs (AMD EPYC)."]}}